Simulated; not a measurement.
{"formula": "CsTl2MgF5", "space_group": "Immm", "property": "electric field gradients and quadrupole couplings", "method": {"name": "r²SCAN", "program": "dft", "known_error": "In our tests on 74 crystals, 83 quadrupole couplings of various elements lay typically 10% from the measured ones, and within 25% four times in five, though small ones can be far off."}, "notes": ["The gradients are for atoms at rest. Vzz is the tensor's principal value of largest size. A coupling is the size of eQVzz/h, for the isotope's tabulated quadrupole moment Q (Stone, IAEA, INDC(NDS)-0833, 2021). A site's number counts its element's sites in the structure's order.", "Spin–orbit coupling is left out, which can move the gradients at and beside Tl. In our tests it moved some heavy elements' by next to nothing, and Bi's in Bi₂Se₃ by over half.", "We haven't compared a gradient at Tl with measurement, so the known error doesn't cover it.", "The remaining notes are on the crystal's structure and ground state.", "Without spin–orbit coupling, the gap in r²SCAN of a halide of Tl or Pb is typically about 10% too narrow.", "With spin–orbit coupling a gap in r²SCAN is usually too narrow, so it needn't be nearer the real one than the gap without."], "caution": "Some of these results are doubtful; see the notes after them.", "structure": {"cell": {"a": 3.974, "b": 6.559, "c": 13.038}, "sites": [["Cs", "2a", 0, 0, 0], ["Tl", "4j", 0.5, 0, 0.2901], ["Mg", "2c", 0.5, 0.5, 0], ["F", "2d", 0.5, 0, 0.5], ["F", "8l", 0, 0.2091, 0.3888]], "relaxed_in": "r²SCAN", "starting_structure": "a calculated one from the Alexandria database"}, "values": {"sites": {"Cs": {"Vzz_1e21_V_per_m2": 9.41, "asymmetry": 0.67, "isotope": "133Cs", "quadrupole_coupling_size_MHz": 0.78, "highest_NQR_line_MHz": 0.159}, "Tl": {"Vzz_1e21_V_per_m2": 5.94, "asymmetry": 0.55}, "Mg": {"Vzz_1e21_V_per_m2": -0.37, "asymmetry": 0.73, "Vzz_axis": "along c", "isotope": "25Mg", "quadrupole_coupling_size_MHz": 1.79, "highest_NQR_line_MHz": 0.494}, "F1": {"Vzz_1e21_V_per_m2": -3.4, "asymmetry": 0.83}, "F2": {"Vzz_1e21_V_per_m2": 1.24, "asymmetry": 0.86}}}, "ground_state": {"method": "r²SCAN", "program": "dft", "energy_above_hull_meV_per_atom": 6, "magnetic_order": "none"}, "notes_on_the_results": {"notes": ["Where the asymmetry is near 1, Vzz's sign and axis say little."]}, "run_times": {"this_property": ["r²SCAN single point with electric field gradients (9 atoms, 240 k-points): 13 s on 4 vCPUs (Intel Xeon)."]}}